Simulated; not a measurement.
{"formula": "Ca2In2O5", "space_group": "Pnma", "property": "electric field gradients and quadrupole couplings", "method": {"name": "r²SCAN", "program": "dft", "known_error": "In our tests on 74 crystals, 83 quadrupole couplings of various elements lay typically 10% from the measured ones, and within 25% four times in five, though small ones can be far off."}, "notes": ["The gradients are for atoms at rest. Vzz is the tensor's principal value of largest size. A coupling is the size of eQVzz/h, for the isotope's tabulated quadrupole moment Q (Stone, IAEA, INDC(NDS)-0833, 2021). A site's number counts its element's sites in the structure's order.", "Spin–orbit coupling is left out, which can move the gradients at and beside In. In our tests it moved some heavy elements' by next to nothing, and Bi's in Bi₂Se₃ by over half.", "The remaining notes are on the crystal's structure and ground state.", "The gap of an oxide of Zn, Cd, In or tetravalent Sn in r²SCAN is often half the real one."], "caution": "Some of these results are doubtful; see the notes after them.", "values": {"sites": {"Ca": {"Vzz_1e21_V_per_m2": -3.02, "asymmetry": 0.93, "isotope": "43Ca", "quadrupole_coupling_size_MHz": 2.98, "highest_NQR_line_MHz": 0.579}, "In1": {"Vzz_1e21_V_per_m2": 6.72, "asymmetry": 0.43, "Vzz_axis": "at 83° to its shortest bond (to O)", "isotope": "115In", "quadrupole_coupling_size_MHz": 125, "highest_NQR_line_MHz": 20.6}, "In2": {"Vzz_1e21_V_per_m2": 9.91, "asymmetry": 0.55, "Vzz_axis": "at 84° to its shortest bond (to O)", "isotope": "115In", "quadrupole_coupling_size_MHz": 185, "highest_NQR_line_MHz": 30.1}, "O1": {"Vzz_1e21_V_per_m2": 8.14, "asymmetry": 0.53, "isotope": "17O", "quadrupole_coupling_size_MHz": 5.04, "highest_NQR_line_MHz": 1.44}, "O2": {"Vzz_1e21_V_per_m2": 7.23, "asymmetry": 0.43, "isotope": "17O", "quadrupole_coupling_size_MHz": 4.48, "highest_NQR_line_MHz": 1.3}, "O3": {"Vzz_1e21_V_per_m2": 6.09, "asymmetry": 0.15, "isotope": "17O", "quadrupole_coupling_size_MHz": 3.77, "highest_NQR_line_MHz": 1.13}}}, "structure": {"cell": {"a": 5.847, "b": 15.05, "c": 5.807}, "sites": [["Ca", "8d", 0.0603, 0.1105, 0.4831], ["In", "4a", 0, 0, 0], ["In", "4c", 0.0748, 0.25, 0.9545], ["O", "4c", 0.4273, 0.25, 0.8801], ["O", "8d", 0.054, 0.6399, 0.8888], ["O", "8d", 0.1995, 0.5298, 0.3038]], "relaxed_in": "r²SCAN", "starting_structure": "a calculated one from the Materials Project"}, "ground_state": {"method": "r²SCAN", "program": "dft", "energy_above_hull_meV_per_atom": 70, "magnetic_order": "none"}, "notes_on_the_results": {"notes": ["By Löwdin's projections, In1's p orbital along the axis of Vzz holds 0.41 electrons, and the two across it 0.43 each on average; In2's p orbital along the axis of Vzz holds 0.38 electrons, and the two across it 0.41 each on average. These counts move charge from anions to cations, so they compare only between sites with like neighbours, and to about 0.03 electron. In our tests an imbalance of under 0.2 electron followed the gradient poorly.", "Where the asymmetry is near 1, Vzz's sign and axis say little.", "The remaining notes are on the crystal's structure and ground state.", "Learned potentials relaxed some other structures of this formula and put them higher, and DFT didn't calculate them, so one may still be lower."]}, "run_times": {"this_property": ["r²SCAN single point with electric field gradients (36 atoms, 80 k-points): 12 s on 16 vCPUs (AMD EPYC).", "r²SCAN single point (36 atoms, 80 k-points): 23 s on 16 vCPUs (AMD EPYC).", "Together these used 9.3 vCPU-minutes."]}}